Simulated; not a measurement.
{"formula": "BaAcSbTe", "space_group": "R3m", "property": "Bader charges", "method": {"name": "r²SCAN+rVV10, with Bader's analysis of the density", "program": "our DFT code", "known_error": "In our tests on over 100 crystals, our DFT code's and VASP's mean charges of an element differed by 0.01 e in the median, and by about 0.3 e at most, in perchlorates, where our DFT code's match a calculation with all the electrons."}, "notes": ["A Bader charge is not an oxidation state: in a salt it's usually smaller, and in an alloy it also counts how the atoms share the space.", "Our own script averages the atoms' charges, and gives any maximum of the density on a bond between two like atoms of a non-metal or metalloid to those atoms.", "The values leave out spin–orbit coupling.", "The remaining notes are on the crystal's structure and ground state.", "Without spin–orbit coupling, a narrow gap in r²SCAN+rVV10 of a compound of Sb, Te, Hg or Tl can be too wide as well as too narrow.", "With spin–orbit coupling a gap in r²SCAN+rVV10 is usually too narrow, so it needn't be nearer the real one than the gap without."], "values": {"mean_charges_e": {"Ba": 1.36, "Ac": 1.83, "Sb": -1.79, "Te": -1.4}, "mean_basin_volumes_Å3": {"Ba": 29.9, "Ac": 28.7, "Sb": 53.1, "Te": 52.6}}, "structure": {"cell": {"a": 4.861, "c": 24.104}, "sites": [["Ba", "3a", 0, 0, 0], ["Ac", "3a", 0, 0, 0.4931], ["Sb", "3a", 0, 0, 0.7527], ["Te", "3a", 0, 0, 0.2429]], "relaxed_in": "r²SCAN+rVV10", "starting_structure": "a calculated one from the Alexandria database"}, "ground_state": {"method": "r²SCAN+rVV10", "program": "our DFT code", "energy_above_hull_meV_per_atom": 59, "magnetic_order": "none"}, "run_times": {"this_property": ["Our DFT code, r²SCAN+rVV10 single point with Bader charges (4 atoms, 256 k-points): 24 s on 4 vCPUs (Intel Xeon)."]}}